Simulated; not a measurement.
{"formula": "SrIrPdGe2", "space_group": "I-4m2", "property": "optical response and colour of a metal", "method": {"name": "r²SCAN", "program": "dft", "known_error": "In our tests on 21 metals, its reflectance near 633 nm missed the measured one by 4 percentage points in the median, but by 19 to 28 in copper, TiN and AuAl₂, and in an earlier test by 38 in VN."}, "notes": ["The spectrum is that of independent particles, without local fields or spin–orbit coupling. The free electrons' damping isn't calculated, but taken as 0.1 eV. The transitions between bands are smeared by 0.1 eV, and their lifetimes, which would smooth peaks and dips, are left out.", "A reflectance is a flat surface's at normal incidence, and the colour is that of its mirror reflection in daylight. They and ε are means over polarisations. The film is free-standing and has that mean ε, and the sunlight is AM1.5G. The sphere is far smaller than the wavelength, and a value for a range is a mean over photon energy.", "The lowest plasmon is taken as the first energy at which ε₁ rises through zero with an ε₂ under 2, or under 5 if that zero is sharp. The strongest peak of energy loss can lie far higher. Over 8 eV ε₁ often grazes zero, so the plasmon can be many eV wide, and another zero could have counted. Its energy hasn't been tested against measurement."], "structure": {"cell": {"a": 4.268, "c": 10.691}, "sites": [["Sr", "2a", 0, 0, 0], ["Ir", "2c", 0, 0.5, 0.25], ["Pd", "2d", 0, 0.5, 0.75], ["Ge", "4e", 0, 0, 0.3699]], "relaxed_in": "r²SCAN", "starting_structure": "a calculated one from the Open Quantum Materials Database"}, "values": {"unscreened_plasma_energy_of_free_electrons_eV": 4.3, "least_unscreened_plasma_energy_over_polarisations_eV": 3.91, "polarisation_of_plasmon_and_onset": "across c", "lowest_plasmon_eV": 14.47, "interband_onset_eV": null, "reflectance_percent": {"450 nm": 38, "550 nm": 40, "633 nm": 52, "650 nm": 52}, "permittivity_at_633_nm": {"ε1": -3.0, "ε2": 13}, "interband_ε2": {"0.5 eV": 61, "0.75 eV": 36, "1 eV": 21, "1.25 eV": 18, "1.5 eV": 12, "2 eV": 12, "3 eV": 11, "5 eV": 6.7}, "plasmonic_quality_−ε1/ε2_at_633_nm": 0.23, "colour_CIELAB": {"L*": 71, "a*": 7, "b*": 4, "C*": 8}, "sunlight_absorbed_by_an_opaque_piece_percent": 45, "daylight_through_a_10_nm_film_percent": 40, "width_of_hyperbolic_range_eV": 0.0, "absorption_of_a_small_sphere_in_water_um2_per_um3": {"400 to 700 nm": 21, "700 to 1350 nm": 8.2}, "mean_interband_ε2_from_800_to_2500_nm": 27}, "ground_state": {"method": "r²SCAN", "program": "dft", "energy_above_hull_meV_per_atom": 46, "magnetic_order": "none"}, "notes_on_the_results": {"notes": ["The free electrons' plasma energy is 4.30 eV (4.5 across c and 3.9 along c). The plasmon is given for light polarised across c, where the crystal conducts best. That polarisation's ε₁ first rises through zero at 1.51 eV, but with an ε₂ of 15 that is too damped to count as a plasmon. The lowest zero that is sharp, or has little loss, is the plasmon at 14.47 eV.", "For light polarised across c, the ε₂ of the transitions between bands is already over 1 at 0.3 eV, the lowest energy that is looked at, so no onset is given. A clear window, in which it stays under 1 just above the plasmon, is looked for only where the plasmon lies under 5 eV.", "At 633 nm, depending on the polarisation, it reflects 55% across c and 46% along c, a contrast of 9 points.", "The absorption of a small sphere of it in water has no strong, clear peak between 0.5 and 5 eV, but rises to 53 μm² per μm³ by 5 eV. The sphere's plasmon needs ε₁ near −3.5 and a small ε₂.", "From 2.99 eV to 4.59 eV, ε₁ is negative for one polarisation and positive for another, and that is the widest of several such stretches. But to count as hyperbolic it has to be larger in size than ε₂ in both, and no such range is 0.05 eV wide. Within that stretch it comes nearest at 3.56 eV, where ε is −1.1 + 8.6i across c and 1.0 + 7.1i along c."]}, "run_times": {"this_property": ["r²SCAN single point with independent-particle optics (5 atoms, 576 k-points, 82 bands, k·p interpolation between the k-points): 1.8 min on 4 vCPUs (Intel Xeon)."]}}